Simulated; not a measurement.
{"formula": "In4AsSe3", "space_group": "I4/mmm", "property": "Bader charges", "method": {"name": "r²SCAN+rVV10, with Bader's analysis of the density", "program": "our DFT code", "known_error": "In our tests on over 100 crystals, our DFT code's and VASP's mean charges of an element differed by 0.01 e in the median, and by about 0.3 e at most, in perchlorates, where our DFT code's match a calculation with all the electrons."}, "notes": ["A Bader charge is not an oxidation state: in a salt it's usually smaller, and in an alloy it also counts how the atoms share the space.", "Our own script averages the atoms' charges, and gives any maximum of the density on a bond between two like atoms of a non-metal or metalloid to those atoms.", "Electrons between the atoms, as in an electride, count as an atom's unless the density has a maximum there."], "values": {"mean_charges_e": {"In": 0.89, "As": -0.83, "Se": -0.9}, "mean_basin_volumes_Å3": {"In": 20.1, "As": 27.4, "Se": 28.2}}, "structure": {"cell": {"a": 5.763, "c": 11.574}, "sites": [["In", "4c", 0, 0.5, 0], ["In", "4e", 0, 0, 0.2434], ["As", "2a", 0, 0, 0], ["Se", "2b", 0, 0, 0.5], ["Se", "4d", 0, 0.5, 0.25]], "relaxed_in": "r²SCAN+rVV10", "starting_structure": "a calculated one from the Alexandria database"}, "ground_state": {"method": "r²SCAN+rVV10", "program": "our DFT code", "energy_above_hull_meV_per_atom": 80, "magnetic_order": "none"}, "run_times": {"this_property": ["Our DFT code, r²SCAN+rVV10 single point with Bader charges (8 atoms, 432 k-points): 22 s on 4 vCPUs (AMD EPYC)."]}}